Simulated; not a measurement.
{"formula": "Cr2F7", "space_group": "Imma", "property": "infrared spectrum", "method": {"name": "r²SCAN+U (U = 1 eV on Cr), from the harmonic vibrations at Γ and the Born charges, with those charges from Berry phases, and with the electronic permittivity in HSE06", "program": "dft", "known_error": "In our tests of r²SCAN on 200 measured infrared and Raman lines of 41 crystals, half of the frequencies were within 1.6% and nine in ten within 7%, soft ones worst, but no intensity was compared with a measurement; none of those tests was on a magnet."}, "notes": ["In our tests HSE06's electronic permittivity was 5% below the measured one in MnO, and 7 to 25% below PBEsol+U's in four oxides.", "By symmetry, the optical modes are 6Ag + 4B1g + 5B2g + 6B3g, seen in Raman spectra alone; 9B1u + 8B2u + 7B3u, seen in infrared spectra alone; and 6Au, seen in neither.", "Only a few kinds of bond are examined in naming a mode's motion, so it may also stretch others.", "The magnetic order has less symmetry than the atoms, and the modes are averaged over its domains, so any splitting that it causes is left out.", "The lines are at their harmonic, transverse frequencies. Stability away from Γ wasn't calculated. Intensities are areas, averaged over directions and for a mole of the formula as it's written. A relative one has the largest as 100, and is null where symmetry forbids the line. Brackets give the direction of the field that is absorbed. Only the main shares of the kinetic energy are given.", "The remaining notes are on the crystal's structure and ground state.", "In our tests on five chlorides and bromides, the gap in r²SCAN with a U was up to 1.5 eV too narrow. We have tested no fluoride, whose gap may be several eV too narrow.", "r²SCAN+U can choose the wrong magnetic order, or give one to a crystal that really has none."], "caution": "The crystal's structure or ground state is in some doubt; see the notes after the results.", "values": {"infrared_active_lines": 24, "strongest_line_cm-1": 497, "its_intensity_km_per_mol": 1233, "total_intensity_km_per_mol": 3817, "highest_polar_longitudinal_frequency_cm-1": 815, "lines": [{"frequency_cm-1": 56, "symmetry": "B1g", "relative_intensity": null, "raman_active": true, "kinetic_energy": "F 100%"}, {"frequency_cm-1": 104, "symmetry": "Au", "relative_intensity": null, "raman_active": false, "kinetic_energy": "F 68%, Cr 32%"}, {"frequency_cm-1": 107, "symmetry": "B3g", "relative_intensity": null, "raman_active": true, "kinetic_energy": "F 100%"}, {"frequency_cm-1": 113, "symmetry": "B2u (∥ b)", "relative_intensity": 0, "raman_active": false, "kinetic_energy": "F 55%, Cr 45%"}, {"frequency_cm-1": 122, "symmetry": "B1u (∥ c)", "relative_intensity": 0, "raman_active": false, "kinetic_energy": "F 65%, Cr 35%"}, {"frequency_cm-1": 131, "symmetry": "B2g", "relative_intensity": null, "raman_active": true, "kinetic_energy": "F 100%"}, {"frequency_cm-1": 142, "symmetry": "Ag", "relative_intensity": null, "raman_active": true, "kinetic_energy": "F 100%"}, {"frequency_cm-1": 153, "symmetry": "B3u (∥ a)", "relative_intensity": 2, "raman_active": false, "kinetic_energy": "F 62%, Cr 38%"}, {"frequency_cm-1": 159, "symmetry": "Au", "relative_intensity": null, "raman_active": false, "kinetic_energy": "F 87%"}, {"frequency_cm-1": 165, "symmetry": "B3u (∥ a)", "relative_intensity": 3, "raman_active": false, "kinetic_energy": "F 70%, Cr 30%"}, {"frequency_cm-1": 170, "symmetry": "B1u (∥ c)", "relative_intensity": 0, "raman_active": false, "kinetic_energy": "F 76%, Cr 24%"}, {"frequency_cm-1": 174, "symmetry": "B3g", "relative_intensity": null, "raman_active": true, "kinetic_energy": "F 100%"}, {"frequency_cm-1": 183, "symmetry": "B2u (∥ b)", "relative_intensity": 2, "raman_active": false, "kinetic_energy": "F 89%"}, {"frequency_cm-1": 195, "symmetry": "B1g", "relative_intensity": null, "raman_active": true, "kinetic_energy": "F 100%"}, {"frequency_cm-1": 209, "symmetry": "Au", "relative_intensity": null, "raman_active": false, "kinetic_energy": "Cr 57%, F 43%"}, {"frequency_cm-1": 216, "symmetry": "B2g", "relative_intensity": null, "raman_active": true, "kinetic_energy": "F 100%"}, {"frequency_cm-1": 230, "symmetry": "B2u (∥ b)", "relative_intensity": 3, "raman_active": false, "kinetic_energy": "F 88%"}, {"frequency_cm-1": 240, "symmetry": "B3u (∥ a)", "relative_intensity": 0, "raman_active": false, "kinetic_energy": "F 54%, Cr 46%"}, {"frequency_cm-1": 241, "symmetry": "B3g", "relative_intensity": null, "raman_active": true, "kinetic_energy": "F 100%"}, {"frequency_cm-1": 248, "symmetry": "B1u (∥ c)", "relative_intensity": 3, "raman_active": false, "kinetic_energy": "F 54%, Cr 46%"}, {"frequency_cm-1": 255, "symmetry": "Ag", "relative_intensity": null, "raman_active": true, "kinetic_energy": "F 100%"}, {"frequency_cm-1": 258, "symmetry": "B3u (∥ a)", "relative_intensity": 9, "raman_active": false, "kinetic_energy": "F 68%, Cr 32%"}, {"frequency_cm-1": 261, "symmetry": "B1u (∥ c)", "relative_intensity": 0, "raman_active": false, "kinetic_energy": "F 80%, Cr 20%"}, {"frequency_cm-1": 271, "symmetry": "Au", "relative_intensity": null, "raman_active": false, "kinetic_energy": "F 92%"}, {"frequency_cm-1": 271, "symmetry": "B2u (∥ b)", "relative_intensity": 15, "raman_active": false, "kinetic_energy": "F 72%, Cr 28%"}, {"frequency_cm-1": 301, "symmetry": "Ag", "relative_intensity": null, "raman_active": true, "kinetic_energy": "F 100%"}, {"frequency_cm-1": 311, "symmetry": "B1g", "relative_intensity": null, "raman_active": true, "kinetic_energy": "F 100%"}, {"frequency_cm-1": 334, "symmetry": "B2u (∥ b)", "relative_intensity": 0, "raman_active": false, "kinetic_energy": "F 83%, Cr 17%"}, {"frequency_cm-1": 334, "symmetry": "B2g", "relative_intensity": null, "raman_active": true, "kinetic_energy": "F 100%"}, {"frequency_cm-1": 340, "symmetry": "B1u (∥ c)", "relative_intensity": 0, "raman_active": false, "kinetic_energy": "F 88%"}, {"frequency_cm-1": 349, "symmetry": "B3g", "relative_intensity": null, "raman_active": true, "kinetic_energy": "F 100%"}, {"frequency_cm-1": 361, "symmetry": "Ag", "relative_intensity": null, "raman_active": true, "kinetic_energy": "F 100%"}, {"frequency_cm-1": 470, "symmetry": "B2u (∥ b)", "relative_intensity": 0, "raman_active": false, "kinetic_energy": "Cr 78%, F 22%", "motion": "stretches Cr–F"}, {"frequency_cm-1": 471, "symmetry": "B1u (∥ c)", "relative_intensity": 0, "raman_active": false, "kinetic_energy": "Cr 86%", "motion": "stretches Cr–F"}, {"frequency_cm-1": 485, "symmetry": "Au", "relative_intensity": null, "raman_active": false, "kinetic_energy": "Cr 64%, F 36%", "motion": "stretches Cr–F"}, {"frequency_cm-1": 487, "symmetry": "B3u (∥ a)", "relative_intensity": 18, "raman_active": false, "kinetic_energy": "Cr 65%, F 35%", "motion": "stretches Cr–F"}, {"frequency_cm-1": 492, "symmetry": "B1u (∥ c)", "relative_intensity": 25, "raman_active": false, "kinetic_energy": "Cr 56%, F 44%", "motion": "stretches Cr–F"}, {"frequency_cm-1": 497, "symmetry": "B2u (∥ b)", "relative_intensity": 100, "raman_active": false, "kinetic_energy": "F 78%, Cr 22%", "motion": "stretches Cr–F"}, {"frequency_cm-1": 504, "symmetry": "Au", "relative_intensity": null, "raman_active": false, "kinetic_energy": "F 74%, Cr 26%", "motion": "stretches Cr–F"}, {"frequency_cm-1": 509, "symmetry": "B3u (∥ a)", "relative_intensity": 62, "raman_active": false, "kinetic_energy": "F 79%, Cr 21%", "motion": "stretches Cr–F"}, {"frequency_cm-1": 512, "symmetry": "B1u (∥ c)", "relative_intensity": 14, "raman_active": false, "kinetic_energy": "F 68%, Cr 32%", "motion": "stretches Cr–F"}, {"frequency_cm-1": 515, "symmetry": "B1g", "relative_intensity": null, "raman_active": true, "kinetic_energy": "F 100%", "motion": "stretches Cr–F"}, {"frequency_cm-1": 527, "symmetry": "B2g", "relative_intensity": null, "raman_active": true, "kinetic_energy": "F 100%", "motion": "stretches Cr–F"}, {"frequency_cm-1": 539, "symmetry": "B3u (∥ a)", "relative_intensity": 16, "raman_active": false, "kinetic_energy": "F 76%, Cr 24%", "motion": "stretches Cr–F"}, {"frequency_cm-1": 568, "symmetry": "B3g", "relative_intensity": null, "raman_active": true, "kinetic_energy": "F 100%", "motion": "stretches Cr–F"}, {"frequency_cm-1": 602, "symmetry": "Ag", "relative_intensity": null, "raman_active": true, "kinetic_energy": "F 100%", "motion": "stretches Cr–F"}, {"frequency_cm-1": 638, "symmetry": "B2g", "relative_intensity": null, "raman_active": true, "kinetic_energy": "F 100%", "motion": "stretches Cr–F"}, {"frequency_cm-1": 663, "symmetry": "B3g", "relative_intensity": null, "raman_active": true, "kinetic_energy": "F 100%", "motion": "stretches Cr–F"}, {"frequency_cm-1": 664, "symmetry": "Ag", "relative_intensity": null, "raman_active": true, "kinetic_energy": "F 100%", "motion": "stretches Cr–F"}, {"frequency_cm-1": 753, "symmetry": "B1u (∥ c)", "relative_intensity": 37, "raman_active": false, "kinetic_energy": "F 56%, Cr 44%", "motion": "stretches Cr–F"}, {"frequency_cm-1": 764, "symmetry": "B2u (∥ b)", "relative_intensity": 1, "raman_active": false, "kinetic_energy": "F 55%, Cr 45%", "motion": "stretches Cr–F"}]}, "structure": {"cell": {"a": 7.162, "b": 10.532, "c": 6.381}, "sites": [["Cr", "4a", 0, 0, 0], ["Cr", "4c", 0.25, 0.25, 0.25], ["F", "4e", 0, 0.25, 0.3508], ["F", "8h", 0, 0.0372, 0.7345], ["F", "16j", 0.1863, 0.1235, 0.047]], "relaxed_in": "r²SCAN+U (U = 1 eV on Cr)", "starting_structure": "a guess, made by putting other elements into another crystal's structure, and relaxing or resizing it with learned potentials"}, "ground_state": {"method": "r²SCAN+U", "program": "dft", "energy_above_hull_meV_per_atom": 26, "magnetic_order": "antiferromagnetic"}, "notes_on_the_results": {"notes": ["The Born charges, as means over directions and each element's atoms, are 3.80 for Cr and −1.09 for F. A line's dipole needn't follow from the mean Born charges, since their principal values run from 2.70 to 4.83 for Cr and from −2.63 to −0.42 for F.", "The remaining notes are on the crystal's structure and ground state.", "Another structure of this formula, one built by analogy with a form of Mn₂F₇, in space group P2_1, lies 19 meV per atom below the crystal."]}, "run_times": {"this_property": ["r²SCAN+U finite-difference Γ-point phonons with their ground state (36 atoms, 48 k-points, spin-polarised): 50 min on 16 vCPUs (AMD EPYC).", "r²SCAN+U single point with Berry-phase polarisation, 59 runs (36 atoms, 144 k-points, spin-polarised): 92 s to 4.8 min each on 16 vCPUs (AMD EPYC), summing to 3.5 h.", "HSE06 single point (36 atoms, 18 k-points, spin-polarised): 49 min on 16 vCPUs (AMD EPYC).", "HSE06 DFPT permittivity and Born charges with their ground state (36 atoms, 18 k-points, further k-points of its own for the field's response, spin-polarised): 12 min on 32 vCPUs (AMD EPYC).", "Together these used 89 vCPU-hours."]}}